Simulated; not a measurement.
{"formula": "Ba2V2Te2O11", "space_group": "P2_1/m", "property": "the gap, split-off energies, and Rashba and valley splittings of an insulator", "method": {"name": "a study of the band edges with spin–orbit coupling, starting from the crystal as relaxed in r²SCAN", "program": "dft", "settings": {"functional": "r2SCAN"}, "run_in": "r²SCAN with spin–orbit coupling", "as_run": ["The DFT code calculated the crystal again in r²SCAN with spin–orbit coupling, self-consistently and with no atom moved."], "in_general": "The DFT code finds the band edges self-consistently with spin–orbit coupling, on the ground state's structure. A Rashba or other linear coefficient is half the slope at which the spins' branches part, from where time reversal joins them. In r²SCAN, split-off energies lie typically 5% under the measurements in Carrier and Wei (arXiv:cond-mat/0403409). One giant Rashba splitting matches Sakano's photoemission (arXiv:1205.3005). The gaps are too narrow. The DFT code gives the levels and spins. Our own scripts take their differences and slopes, and take the crystal field out of a split-off energy by Hopfield's model."}, "notes": ["The DFT code calculated the crystal again in r²SCAN with spin–orbit coupling, self-consistently and with no atom moved.", "The crystal has an inversion, which with time reversal keeps every level twofold, so no band's spins are split."], "values": {"band_gap_with_spin–orbit_coupling_in_r²SCAN_in_eV": 3.54, "split-off_energy_of_the_valence_edge_in_r²SCAN_in_eV": null, "spin_splitting_at_the_valence_edge_in_r²SCAN_in_meV": 0, "linear_coefficient_of_the_valence_edge's_spin_splitting_in_r²SCAN_in_eV_Å": 0, "share_of_Rashba's_pattern_in_the_valence_edge's_spins_in_r²SCAN_in_%": 0, "share_of_the_valence_edge's_spins_on_one_axis_in_r²SCAN_in_%": null, "overall_share_of_the_valence_edge's_spins_on_one_axis_in_r²SCAN_in_%": null, "split-off_energy_of_the_conduction_edge_in_r²SCAN_in_eV": null, "spin_splitting_at_the_conduction_edge_in_r²SCAN_in_meV": 0, "linear_coefficient_of_the_conduction_edge's_spin_splitting_in_r²SCAN_in_eV_Å": 0, "share_of_Rashba's_pattern_in_the_conduction_edge's_spins_in_r²SCAN_in_%": 0, "share_of_the_conduction_edge's_spins_on_one_axis_in_r²SCAN_in_%": null, "overall_share_of_the_conduction_edge's_spins_on_one_axis_in_r²SCAN_in_%": null, "valley_splitting_of_the_valence_edge_in_r²SCAN_in_meV": 0}, "structure": {"cell": {"a": 7.525, "b": 7.684, "c": 9.629, "beta": 93.81}, "sites": [["Ba", "2e", 0.1313, 0.25, 0.3556], ["Ba", "2e", 0.8662, 0.25, 0.9275], ["V", "2e", 0.3887, 0.25, 0.0754], ["V", "2e", 0.6854, 0.25, 0.5131], ["Te", "4f", 0.289, 0.0359, 0.7382], ["O", "2e", 0.1959, 0.25, 0.6464], ["O", "2e", 0.3385, 0.25, 0.8896], ["O", "2e", 0.4846, 0.25, 0.4346], ["O", "2e", 0.6145, 0.25, 0.1175], ["O", "2e", 0.6787, 0.25, 0.6832], ["O", "4f", 0.082, 0.5195, 0.8195], ["O", "4f", 0.1949, 0.5676, 0.5507], ["O", "4f", 0.2957, 0.0751, 0.1422]], "relaxed_in": "r²SCAN", "starting_structure": "a measured one from the Crystallography Open Database"}, "notes_on_the_results": {"notes": ["Band gap with the coupling: 3.54 eV, indirect, from the zone-boundary point k = (0.5, 0, 0) to the zone-boundary point k = (0.5, 0, −0.5), against 3.55 eV without it. At the conduction edge's k-point the direct gap is only 18 meV wider. Here k is in the reciprocal axes of the conventional cell.", "Without the coupling, neither edge is a threefold level that lies clear of the other bands, so no split-off energy is given."]}, "run_times": {"this_calculation": ["r²SCAN+SOC single point with band energies (34 atoms, 3×3×3 k-mesh, with a search for the band edges over many further k-points): 48 s on 16 vCPUs (AMD EPYC)."]}}